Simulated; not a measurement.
{"formula": "Sm2O2Te", "space_group": "I4/mmm", "property": "elastic stiffness", "method": {"name": "r²SCAN, from the stresses under strains of about 1% with the atoms relaxed, at 0 K", "program": "our DFT code", "known_error": "In our tests of r²SCAN on semiconductors and insulators without moments, the bulk modulus was typically 6% from the measured one (167 crystals), and the shear modulus 4%, mostly too high (57)."}, "notes": ["The constants are the independent ones, in Voigt's notation, with x along a and y in the plane of a and b.", "The first three moduli are a polycrystal's, as Hill's means of Reuss's and Voigt's bounds, and they give the sound speeds and the Debye temperature. The hydrostatic bulk modulus is a single crystal's, in the limit of zero pressure. The minimum conductivity is Cahill's estimate of what vibrations alone would carry in the same solid fully disordered, at high temperature, and isn't the crystal's.", "An elastically stable crystal can still have unstable vibrations.", "With 4f held in the core, any softening from those electrons' order or their response to a strain is left out. In our tests on 19 such crystals of trivalent lanthanides, eight of them elements, the bulk modulus was typically 4% from the measured one.", "The values leave out spin–orbit coupling.", "The remaining notes are on the crystal's structure and ground state.", "Sm is calculated as trivalent, with its 4f electrons held in the core, so their moment and levels are left out. Its PAW file is pslibrary's, regenerated with an added f projector that was set by agreement with VASP.", "Sm's empty 4f level may really lie below the conduction band, and narrow the gap.", "The gap in r²SCAN is typically 20 to 30% too narrow, by our tests.", "The ground state's values with spin–orbit coupling are our DFT code's without it, plus the changes that VASP finds in r²SCAN, since our DFT code can't add it with our PAW files that hold 4f electrons in the core."], "values": {"bulk_modulus_GPa": 82.4, "shear_modulus_GPa": 40.9, "young_modulus_GPa": 105, "poisson_ratio": 0.29, "elastically_stable": true, "elastic_constants_GPa": {"C11": 184, "C12": 44.7, "C13": 42.3, "C33": 127, "C44": 23.1, "C66": 59.4}, "density_g_per_cm3": 7.49, "hydrostatic_bulk_modulus_GPa": 81.1, "bulk_modulus_bounds_GPa": [81.1, 83.7], "shear_modulus_bounds_GPa": [36.3, 45.5], "universal_anisotropy_index": 1.3, "bulk_over_shear_modulus": 2.01, "young_moduli_along_x_y_z_GPa": [164, 164, 111], "linear_compressibilities_along_x_y_z_per_TPa": [3.32, 3.32, 5.68], "longitudinal_sound_speed_km_per_s": 4.28, "transverse_sound_speed_km_per_s": 2.34, "mean_sound_speed_km_per_s": 2.61, "debye_temperature_K": 284, "minimum_lattice_thermal_conductivity_W_per_m_K": 0.67}, "structure": {"cell": {"a": 4.003, "c": 12.748}, "sites": [["Sm", "4e", 0, 0, 0.339], ["O", "4d", 0, 0.5, 0.25], ["Te", "2a", 0, 0, 0]], "relaxed_in": "r²SCAN", "starting_structure": "a measured one from the Crystallography Open Database"}, "ground_state": {"method": "r²SCAN", "program": "our DFT code", "energy_above_hull_meV_per_atom": 0, "magnetic_order_without_4f_moments": "none"}, "run_times": {"this_property": ["Our DFT code, r²SCAN relaxation in a fixed cell for the elastic constants, 5 runs (5 atoms, 200 k-points): from 11 s to 18 s (both of those: 3 steps) on 4 vCPUs (AMD EPYC), summing to 73 s."]}}